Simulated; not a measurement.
{"fragment": "C2H6", "formula": "C2H6", "face": "θ-CuAl₂(001)", "about": "Part of a network of reactions for the thermal atomic layer deposition of CuAl2 on itself. The slab was cut from the crystal at rev-vdW-DF2's lattice (a = 6.044, c = 4.870 Å), and is 7.1 Å thick, with its lowest 55% of atoms held and Al outermost. In rev-vdW-DF2 it had the lowest surface energy of 29 endings of 9 low-index faces that aren't polar, each in its smallest cell, at chemical potentials midway between those of the film's equilibria with its two neighbouring solids. In rev-vdW-DF2's tests of this slab with Cl, CO and an adatom, a finer k-mesh than the energies' moved an energy of adsorption by up to 0.07 eV (5.8%), a wider cell (where the site was the same) by 0.02 eV (1.8%), and more held layers by 0.10 eV (8.0%), where the percentages are of those energies' mean size. The film is taken to be this form of the crystal, though it may grow in another, or be amorphous.", "method": "Plane-wave PAW DFT. rev-vdW-DF2 made the structures and vibrations, from starts that learned potentials proposed, and r²SCAN+rVV10, optB88-vdW and RPBE are single points on those structures. optB88-vdW is close kin to rev-vdW-DF2, so their agreement shows little, and RPBE has no dispersion, so it binds large fragments too weakly. A star marks what is adsorbed. Each fragment is alone in its cell on a clean face, where a film that grows is crowded and rough. Energies are electronic, with no zero-point energy unless they say so. The slab is Al64Cu24, with its lowest 48 atoms held, in a cell of 1.46 nm² by 25 Å, with a dipole correction. Its k-mesh is 3×3 for structures and 3×3 for energies, which are extrapolated from a Gaussian smearing of 0.2 eV. Each energy had a search for lower electronic states. rev-vdW-DF2's also tested for a magnet, and the other methods have spin only where it found one. Free molecules and solids were relaxed in rev-vdW-DF2 too, in cells and meshes of their own, and each method has one cutoff for them and the slab. Atoms count as bonded within 1.22 times the sum of their covalent radii plus 0.1 Å, and hollows of different stacking aren't told apart. Wavenumbers are with the slab held still, so by the reduced mass the stretch of a bond to one of its atoms is too low, by up to about half where that atom is much the lighter.", "search": "The learned potential PET-MAD relaxed 40 starts, which were made by docking it at random sites. It then tried 16 changes to the lowest. Another learned potential relaxed 96 more starts. DFT relaxed 5 of the proposed structures.", "known_errors": ["Against 9 binding energies of H, O and small molecules on Ru, Rh and Ir, derived from measurements, the mean absolute error was 0.33 eV (29% of the mean size) in rev-vdW-DF2, 0.49 (43%) in r²SCAN+rVV10, 0.33 (29%) in optB88-vdW and 0.29 (25%) in RPBE. In rev-vdW-DF2, all of them were too strong. RPBE's error is mostly that of NH₃ and two alkanes, which it binds too weakly or not at all. In rev-vdW-DF2, 7 differences between them of over 0.2 eV (0.61 on average) were 25% off, and 100% had the right sign. So rev-vdW-DF2 missed our pass mark (0.2 eV and 25%, with differences under 50% off and 85% right in sign). Trends between faces are barely tested. No measured case had a halogen, a precursor or a large ligand, or was on Mo or a compound.", "A random 75 early fragments were searched again, about three times as hard and from another seed. In rev-vdW-DF2 that found a state over 0.1 eV lower (3% of a mean formation energy) in 6 of them, by at most 0.8 eV. The larger ones among them had had about 50 to 65 starts on PET-MAD, where later ones have 112."], "adsorption_energy_eV": {"reaction": "C2H6(g) → C2H6*", "rev-vdW-DF2": -0.2, "r²SCAN+rVV10": -0.2, "optB88-vdW": -0.25, "RPBE": 0.08, "range": "0.33 eV, 181% of their mean size (0.05 eV without RPBE)", "signs": "differ, but only by RPBE's"}, "formation_energy_eV": {"reaction": "2 CH4(g) → C2H6* + H2(g)", "rev-vdW-DF2": 0.51, "r²SCAN+rVV10": 0.6, "optB88-vdW": 0.46, "RPBE": 0.91, "range": "0.45 eV, 73% of their mean size (0.14 eV without RPBE)", "signs": "agree"}, "desorption": {"about": "Whole, by detailed balance with an ideal gas, assuming that every collision sticks with no barrier, on 15 sites a nm². It may react sooner. The adsorbate's atoms vibrate harmonically on a rigid slab, with imaginary modes and those under 50 cm⁻¹ raised to that, which understates the entropy of what is loosely bound.", "°C": [200, 300, 400], "rev-vdW-DF2_zero_point_change_on_adsorbing_eV": 0.01, "free_energy_of_adsorption_at_10_Pa_eV": {"rev-vdW-DF2": [0.72, 0.9, 1.07], "r²SCAN+rVV10": [0.72, 0.9, 1.07], "optB88-vdW": [0.67, 0.85, 1.02]}, "log10_rate_constant_per_s": {"rev-vdW-DF2": [11.8, 12.0, 12.1], "r²SCAN+rVV10": [11.8, 12.0, 12.1], "optB88-vdW": [11.3, 11.6, 11.8], "range": [0.5, 0.4, 0.3]}, "unbound_at_this_structure_or_too_weakly_bound_for_a_rate_in": ["RPBE"]}, "in_rev-vdW-DF2": {"bonded": "no bond to the slab", "bonds_to_the_slab_Å": "none, and the nearest contact is 3.05 Å", "own_bonds_Å": {"C1–H2": 1.1, "C1–H3": 1.1, "C1–H4": 1.1, "C1–C5": 1.53, "C5–H6": 1.1, "C5–H7": 1.1, "C5–H8": 1.1}, "bader_charge_e": -0.05, "bader_charges_e": {"C1": 0.03, "H2": -0.04, "H3": -0.01, "H4": -0.01, "C5": 0.03, "H6": -0.03, "H7": -0.01, "H8": -0.02}, "work_function_eV": {"clean": 4.06, "with_it": 4.0}, "largest_move_of_a_slab_atom_Å": 0.03, "wavenumbers_cm-1": "4i 22 46 51 67 76 302 795 799 983 1174 1178 1359 1366 1440 1442 1448 1449 2918 2925 2973 2976 3004 3008", "structure_Å": "C1 0.00 0.00 3.66; H2 0.65 -0.15 2.78; H3 0.66 0.01 4.54; H4 -0.66 -0.88 3.74; C5 -0.80 1.29 3.55; H6 -1.47 1.28 2.67; H7 -1.43 1.46 4.44; H8 -0.14 2.17 3.44"}, "run_times": ["a search for a fragment's poses with the learned potential PET-MAD (96 atoms): 162 s on 16 vCPUs (AMD EPYC).", "relaxations with a learned potential, and not DFT (96 atoms): 10 s on one shared H100.", "rev-vdW-DF2 relaxation of a slab, 6 runs (88 to 96 atoms): 45 to 451 s each on 16 vCPUs (AMD EPYC).", "rev-vdW-DF2 single point on a slab, with a search for lower electronic states, 3 runs (88 to 96 atoms): 29 to 243 s each on 16 vCPUs (AMD EPYC).", "r²SCAN+rVV10 single point on a slab, with a search for lower electronic states, 2 runs (88 to 96 atoms): 112 to 139 s each on 16 vCPUs (AMD EPYC).", "optB88-vdW single point on a slab, with a search for lower electronic states, 2 runs (88 to 96 atoms): 32 to 46 s each on 16 vCPUs (AMD EPYC).", "RPBE single point on a slab, with a search for lower electronic states, 2 runs (88 to 96 atoms): 31 to 34 s each on 16 vCPUs (AMD EPYC).", "rev-vdW-DF2 force constants of an adsorbate by finite differences in the DFT code, 2 runs (96 atoms): 512 to 682 s each on 16 vCPUs (AMD EPYC)."]}